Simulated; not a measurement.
{"formula": "FeB", "space_group": "Pnma", "property": "the elastic constants, and the bulk, shear and Young's moduli", "method": {"name": "small strains, starting from the crystal as relaxed in optB88-vdW", "program": "VASP 6.6.1", "run_in": "optB88-vdW", "as_run": ["VASP strained the relaxed crystal, in optB88-vdW."], "in_general": "The cell is strained slightly along each independent direction, its atoms are relaxed, and the elastic constants are read from the stresses, in the ground state's own method and magnetic order. The moduli are Hill's means for a dense polycrystal at 0 K. They say how a perfect crystal gives at first, and nothing of when it yields or breaks. Our DFT code, VASP or ABINIT gives the forces and stresses, and our own scripts fit the constants to them. Outside our DFT code they also relax the atoms, and they correct VASP's stress for its cutoff."}, "notes": ["VASP strained the relaxed crystal, in optB88-vdW."], "structure": {"cell": {"a": 5.439, "b": 2.94, "c": 3.989}, "sites": [["Fe", "4c", 0.1777, 0.25, 0.1189], ["B", "4c", 0.0345, 0.25, 0.6184]], "relaxed_in": "optB88-vdW", "starting_structure": "a measured one from the Crystallography Open Database"}, "values": {"bulk_modulus_in_GPa": 285, "shear_modulus_in_GPa": 133, "Young's_modulus_in_GPa": 346}, "notes_on_the_results": {"notes": ["Elastic constants in GPa (atoms relaxed under strains of about 2%, x along a and y in the plane of a and b): C₁₁ = 370, C₁₂ = 238, C₁₃ = 191, C₂₂ = 434, C₂₃ = 208, C₃₃ = 496, C₄₄ = 195, C₅₅ = 107, C₆₆ = 180.", "A polycrystal, by Hill's mean: bulk modulus 285 GPa, shear modulus 133 GPa, Young's modulus 346 GPa, Poisson's ratio 0.30."]}, "run_times": {"this_calculation": ["The learned potential PET-OMat, finite-difference Hessian to precondition DFT's relaxation, 7 runs (8 atoms): 8 to 9 s each on 4 vCPUs (AMD EPYC), summing to 60 s.", "VASP, optB88-vdW relaxation in a fixed cell for the elastic constants, 7 runs (8 atoms, 5,083 k-points, spin-polarised): from 19 min (2 steps) to 2.7 h (3 steps) on 16 vCPUs (AMD EPYC), summing to 14 h.", "Together these used 217 vCPU-hours."]}}